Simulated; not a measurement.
{"series": "O in place of N, in a stack of amorphous HfO₂ between TaN(001) electrodes with 4.8 more O per nm², by its depth", "what_changes": "its depth", "about": "These values are gathered from the members' own records, and the series may have further members that aren't given here. A pair of members is compared in the methods that have both. The methods disagree on it if two put it in opposite orders, each by more than any stated margin, and it's otherwise too close to tell if one is within that margin. Signs are counted likewise. A percentage is null where the mean size is within the margin. Agreement between methods doesn't show that they're right.", "quantities": [{"quantity": "the formation energy at the electrode's Fermi level, with atoms from their elements, in eV", "methods_and_checks": ["Plane-wave PAW DFT, with waves that fade out about a cutoff of 510 eV and end at 561, a shifted 2×2×1 k-mesh and 0.2 eV of Gaussian smearing, extrapolated to none. The meta-GGA r²SCAN relaxed all the atoms, and so did the screened hybrid HSE06 for a defect that was put over 3.5 Å into the oxide. The other values, with the meta-GGA LAK's and the GGA PBEsol's, are single points on r²SCAN's structures. Each functional's last run had a search for lower electronic states, and a free spin unless a note says otherwise. A hybrid gives the oxide the widest gap of these, and is the least suited to the metal. Against 10 measured barriers for electrons, in stacks with stoichiometric interfaces, HSE06 was 1.34 eV off on average (42% of their size), mostly too low. That failed our check, as it did no better between like cases than predicting no change. Against 8 measured barriers for electrons, in stacks with oxidised interfaces, HSE06 was 0.80 eV off on average (25% of their size), mostly too low. That failed our check, as it did no better between like cases than predicting no change. A defect's shift of the barrier had the measured sign in 9 of 9 cases in HSE06, as a median over sites, though 7 of those medians were under 0.1 eV. No formation energy or size of a shift was checked. The members also differ in their sites' own bonding. The cell is neutral, so any charge on the defect comes from the electrodes, whose Fermi level sets it. Every value is for this cell's 8.0 × 10¹³ defects per cm², with no correction to a lone defect. Inside the oxide that density favours smaller charges, lowers a positive defect's levels and raises a negative one's. No value has vibrations or temperature. "], "members": [{"member": "4.4 Å inside the electrode from interface 1, where N68 had six Ta", "HSE06": -0.98, "LAK": -1.41, "r²SCAN": -1.15, "PBEsol": -0.75}, {"member": "0.9 Å from the electrode's outer plane at interface 1, where N113 had five Ta and one Hf", "HSE06": -1.58, "LAK": -1.86, "r²SCAN": -1.61, "PBEsol": -1.32}], "agreement": {"margin": 0.05, "all methods": {"on_each_member's_sign": {"agree": 2, "disagree": 0}, "on_each_pair's_order": {"agree": 1, "disagree": 0}}, "LAK against HSE06": {"on_each_member's_sign": {"agree": 2, "disagree": 0}, "on_each_pair's_order": {"agree": 1, "disagree": 0}, "mean_difference": -0.355, "mean_absolute_difference_as_percent_of_the_mean_size": 27.7, "mean_absolute_difference_in_changes_between_members_as_percent_of_their_mean_size": 25.0}, "r²SCAN against HSE06": {"on_each_member's_sign": {"agree": 2, "disagree": 0}, "on_each_pair's_order": {"agree": 1, "disagree": 0}, "mean_difference": -0.1, "mean_absolute_difference_as_percent_of_the_mean_size": 7.8, "mean_absolute_difference_in_changes_between_members_as_percent_of_their_mean_size": 23.3}, "PBEsol against HSE06": {"on_each_member's_sign": {"agree": 2, "disagree": 0}, "on_each_pair's_order": {"agree": 1, "disagree": 0}, "mean_difference": 0.245, "mean_absolute_difference_as_percent_of_the_mean_size": 19.1, "mean_absolute_difference_in_changes_between_members_as_percent_of_their_mean_size": 5.0}}}, {"quantity": "the shift of the electron barrier at the nearer interface, in eV", "methods_and_checks": ["Plane-wave PAW DFT, with waves that fade out about a cutoff of 510 eV and end at 561, a shifted 2×2×1 k-mesh and 0.2 eV of Gaussian smearing, extrapolated to none. The meta-GGA r²SCAN relaxed all the atoms, and so did the screened hybrid HSE06 for a defect that was put over 3.5 Å into the oxide. The other values, with the meta-GGA LAK's and the GGA PBEsol's, are single points on r²SCAN's structures. Each functional's last run had a search for lower electronic states, and a free spin unless a note says otherwise. A hybrid gives the oxide the widest gap of these, and is the least suited to the metal. Against 10 measured barriers for electrons, in stacks with stoichiometric interfaces, HSE06 was 1.34 eV off on average (42% of their size), mostly too low. That failed our check, as it did no better between like cases than predicting no change. Against 8 measured barriers for electrons, in stacks with oxidised interfaces, HSE06 was 0.80 eV off on average (25% of their size), mostly too low. That failed our check, as it did no better between like cases than predicting no change. A defect's shift of the barrier had the measured sign in 9 of 9 cases in HSE06, as a median over sites, though 7 of those medians were under 0.1 eV. No formation energy or size of a shift was checked. The members also differ in their sites' own bonding. The cell is neutral, so any charge on the defect comes from the electrodes, whose Fermi level sets it. Every value is for this cell's 8.0 × 10¹³ defects per cm², with no correction to a lone defect. Inside the oxide that density favours smaller charges, lowers a positive defect's levels and raises a negative one's. No value has vibrations or temperature. "], "members": [{"member": "4.4 Å inside the electrode from interface 1, where N68 had six Ta", "HSE06": 0.01, "LAK": 0.0, "r²SCAN": 0.0, "PBEsol": 0.0}, {"member": "0.9 Å from the electrode's outer plane at interface 1, where N113 had five Ta and one Hf", "HSE06": -0.02, "LAK": -0.02, "r²SCAN": -0.02, "PBEsol": -0.02}], "agreement": {"margin": 0.02, "all methods": {"on_each_member's_sign": {"agree": 0, "disagree": 0, "too_close_to_tell": 2}, "on_each_pair's_order": {"agree": 0, "disagree": 0, "too_close_to_tell": 1}}, "LAK against HSE06": {"on_each_member's_sign": {"agree": 0, "disagree": 0, "too_close_to_tell": 2}, "on_each_pair's_order": {"agree": 0, "disagree": 0, "too_close_to_tell": 1}, "mean_difference": -0.005, "mean_absolute_difference_as_percent_of_the_mean_size": null, "mean_absolute_difference_in_changes_between_members_as_percent_of_their_mean_size": 33.3}, "r²SCAN against HSE06": {"on_each_member's_sign": {"agree": 0, "disagree": 0, "too_close_to_tell": 2}, "on_each_pair's_order": {"agree": 0, "disagree": 0, "too_close_to_tell": 1}, "mean_difference": -0.005, "mean_absolute_difference_as_percent_of_the_mean_size": null, "mean_absolute_difference_in_changes_between_members_as_percent_of_their_mean_size": 33.3}, "PBEsol against HSE06": {"on_each_member's_sign": {"agree": 0, "disagree": 0, "too_close_to_tell": 2}, "on_each_pair's_order": {"agree": 0, "disagree": 0, "too_close_to_tell": 1}, "mean_difference": -0.005, "mean_absolute_difference_as_percent_of_the_mean_size": null, "mean_absolute_difference_in_changes_between_members_as_percent_of_their_mean_size": 33.3}}}]}